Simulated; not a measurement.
{"material": "amorphous Si₈₈Al₁₂ oxynitride with 66% N", "nominal_atomic_percent": {"Al": 4.88, "N": 39.16, "O": 20.17, "Si": 35.79}, "how_its_cells_were_made": "The learned potential PET-MAD-S 1.6 cooled 6 melts of about 100 atoms (starting temperature 3700 to 4200 K) at 82 to 91 K/ps, with its pressure corrected to DFT's, to 45% of their starting temperature, and then to 300 K in a few ps. VASP, in r²SCAN+rVV10 without spin, then relaxed each glass's atoms and volume at 0 K. Springs kept the hot anions from pairing. So fast a quench leaves more disorder than a real glass has, and the composition may really crystallise or unmix.", "cell": "Number 5 of 6. One cell's values scatter about the glass's.", "atoms_in_the_cell": {"Al": 5, "N": 39, "O": 21, "Si": 36}, "structure": {"method": "A learned potential's quench, last relaxed in r²SCAN+rVV10 by our DFT code.", "cubic_cell_side_angstrom": 10.596, "positions_angstrom": {"Al": [[4.35, 6.02, 1.94], [8.15, 9.27, 3.27], [8.45, 1.47, 8.23], [0.09, 3.13, 8.45], [1.09, 6.02, 4.41]], "N": [[2.68, 7.07, 2.26], [9.12, 9.08, 9.4], [5.01, 0.63, 7.77], [3.01, 9.38, 6.83], [0.38, 8.49, 1.09], [8.53, 9.92, 1.12], [9.47, 8.37, 4.09], [4.54, 0.21, 10.51], [2.56, 9.96, 1.83], [2.72, 1.85, 0.85], [8.43, 0.4, 3.57], [10.05, 5.89, 5.25], [7.11, 0.82, 9.39], [1.93, 2.46, 3.34], [3.35, 0.95, 5.39], [3.4, 8.28, 9.45], [3.17, 5.52, 8.62], [4.46, 3.25, 4.17], [0.54, 0.24, 5.08], [2.62, 5.05, 4.46], [8.43, 4.63, 0.52], [3.68, 9.03, 4.13], [3.45, 4.36, 1.74], [5.03, 6.23, 3.64], [7.82, 0.97, 6.47], [0.2, 0.71, 2.09], [6.7, 8.36, 2.93], [1.75, 2.95, 9.14], [0.2, 6.21, 2.79], [2.44, 0.39, 8.46], [5.05, 5.05, 6.2], [6.39, 8.8, 10.35], [3.52, 6.96, 6.1], [4.61, 8.53, 1.39], [1.11, 8.01, 8.55], [4.69, 0.76, 2.89], [4.48, 2.9, 9.64], [6.08, 6.26, 1.15], [7.95, 5.97, 3.16]], "O": [[5.74, 10.55, 5.26], [5.77, 6.68, 7.84], [5.46, 2.71, 1.55], [7.86, 5.05, 6.8], [0.22, 3.19, 1.07], [8.5, 2.05, 1.37], [10.37, 4.51, 7.54], [1.22, 2.48, 5.88], [9.33, 2.63, 9.51], [5.88, 2.52, 6.33], [9.37, 2.45, 5.05], [3.5, 3.23, 7.07], [6.84, 7.05, 5.4], [0.97, 0.26, 10.34], [9.32, 6.87, 7.78], [1.45, 6.25, 0.08], [1.33, 8.06, 5.04], [10.13, 1.6, 7.54], [10.09, 9.15, 6.74], [6.9, 2.38, 3.94], [8.52, 7.26, 0.89]], "Si": [[9.43, 6.59, 3.78], [3.76, 0.49, 1.44], [2.03, 1.38, 9.77], [1.14, 2.14, 1.87], [9.07, 0.72, 2.04], [8.05, 1.53, 4.76], [3.03, 3.82, 3.36], [4.68, 9.06, 10.37], [6.6, 6.86, 3.76], [3.34, 8.57, 2.49], [6.58, 5.97, 6.57], [10.44, 1.61, 5.93], [1.85, 1.45, 4.76], [4.38, 10.56, 4.37], [3.2, 3.7, 8.62], [5.36, 1.22, 9.36], [9.46, 5.57, 6.78], [2.9, 8.39, 5.51], [4.25, 6.18, 7.43], [2.35, 9.21, 8.39], [4.05, 5.85, 4.9], [1.13, 6.93, 1.59], [10.02, 8.28, 8.12], [3.44, 0.4, 7.06], [0.99, 10.07, 1.21], [6.15, 0.92, 6.53], [7.65, 9.92, 10.09], [2.23, 6.89, 9.4], [6.23, 7.97, 1.32], [5.5, 2.3, 3.15], [9.4, 8.53, 0.47], [4.64, 3.39, 5.89], [4.08, 3.15, 0.75], [9.21, 3.24, 0.51], [10.57, 9.14, 5.16], [7.76, 5.8, 1.38]]}}, "density": {"method": "The volume that VASP's r²SCAN+rVV10 gave after the learned potential's quench.", "known_error": "It was 4% from the measured density (root mean square) in 45 oxide glasses and dense films.", "g_per_cm3": 2.83}, "thermal_conductivity": {"method": "Calculated by the harmonic theory of Allen and Feldman, in r²SCAN+rVV10 without spin, by our plane-wave PAW DFT code. That relaxed the cell's atoms again at its volume, to 0.003 eV/Å, and found its force constants by perturbation theory, at 500 eV and Γ. They were interpolated to 4×4×4 wavevectors, with the long-ranged forces of the Born charges. A mode's diffusivity sums its couplings to the others by the heat flux, and we gave that sum's delta function a Gaussian's standard deviation of 1.7 meV, which is four spacings of the lower half of the modes. The modes have Bose–Einstein statistics, and the structure is frozen at every temperature. Anharmonicity, the long free paths of sound waves, any electrons' heat and a film's interfaces are left out.", "known_error": "It usually reads low, and it failed its check on films. For about 55 bulk oxide glasses at room temperature, it gave a median 0.8 of the measured value, and 0.65 to 1.1 for eight in ten. About a quarter of those were measured as diffusivities, which we multiplied by our own heat capacities. For 19 oxide and nitride films the median was 0.8 too, but that range was 0.5 to 1.6, and it predicted the changes between one laboratory's films no better than assuming none. In–Zn and In–Ga–Zn oxides read 0.45 to 0.75, and no oxide of Hf or Zr could be checked. Other temperatures are nearly unchecked, and the cold values can be much lower still, as Si₃N₄'s was at 100 K.", "cautions": ["Some of these results are doubtful; see the notes after them."], "at_300_k_w_per_m_k": 1.18, "along_x_y_and_z_at_300_k_w_per_m_k": [1.22, 1.05, 1.27], "by_temperature_w_per_m_k": {"100 K": 0.446, "150 K": 0.709, "200 K": 0.911, "250 K": 1.07, "300 K": 1.18, "400 K": 1.34, "500 K": 1.44, "600 K": 1.5}, "notes_on_the_results": {"cautions": ["In this cell, halving or doubling the Gaussian changes the value at 100 K by 11%."]}}, "dielectric_response": {"method": "Perturbation theory in r²SCAN+rVV10 by our DFT code, on a shifted 2×2×2 mesh, with the ions' part from the harmonic modes at Γ. One soft mode can dominate that part in a cell.", "known_error": "These weren't themselves checked against measurements. In 356 oxide cells both constants were a median 2% above those of a method in VASP, whose static constant erred by about 25% against measured oxides. That one was 1.6 to 1.8 times too high for five of nine films with much La or Zr, and only 0.4 to 0.6 of the four highest measured constants, those of Nb₂O₅, SrTa₂O₆, LaLuO₃ and a bismuth borate.", "electronic_dielectric_constant": 3.41, "static_dielectric_constant": 7.55, "mean_born_charges_e": {"Al": 2.77, "N": -2.29, "O": -1.89, "Si": 3.2}}, "run_times": ["r²SCAN+rVV10 relaxation, perturbation theory with a field and Allen–Feldman sums in our DFT code (101 atoms): 439 s on 16 vCPUs (AMD EPYC)."]}